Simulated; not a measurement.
{"formula": "AgGeSiP3", "space_group": "Cm", "property": "point defect", "of": {"defect": "P vacancy", "site": ["P", "2a", 0.5033, 0, 0.2928]}, "method": {"name": "r²SCAN supercell at one k-point, searched from several starting structures in PBEsol, corrected for its size, and set against HSE06's band edges", "program": "VASP 6.6.1, with our DFT code for the band edges and the permittivity, and pydefect 0.10.1 for the correction", "known_error": "Seven anion vacancies' levels were 0.6 eV from measured ones on average; formation energies were 0.5 eV off for Schottky and Frenkel pairs, nearly all in halides, and a like calculation of neutral oxygen vacancies was 0.8 eV off; those tests had no host whose gap r²SCAN closes."}, "caution": "Some of these results are doubtful; see the notes after them.", "structure": {"cell": {"a": 12.743, "b": 3.753, "c": 5.608, "beta": 115.89}, "sites": [["Ag", "2a", 0, 0, 0], ["Ge", "2a", 0.3336, 0, 0.3368], ["Si", "2a", 0.6635, 0, 0.665], ["P", "2a", 0.1735, 0, 0.9139], ["P", "2a", 0.5033, 0, 0.2928], ["P", "2a", 0.8218, 0, 0.5803]], "relaxed_in": "r²SCAN", "starting_structure": "a calculated one from the Open Quantum Materials Database"}, "values": {"host_band_gap_eV": 0.31, "stable_charges": [0, -1], "transition_levels": [{"charges": "0/-1", "above_valence_band_eV": 0.04, "below_conduction_band_eV": 0.27, "kind": "shallow acceptor"}], "formation_energy_with_fermi_level_at_valence_band_top_eV": {"0": 0.48, "-1": 0.53, "-3": 1.6}, "formation_energy_with_fermi_level_in_mid_gap_eV": 0.37, "growth_for_these_energies": {"favours_the_defect": "most", "chemical_potentials_from_elements_at_0_K_eV": {"P": -0.06}, "in_equilibrium_with": ["the phases into which the crystal would decompose, in its place", "solid SiP₂ from the Materials Project", "solid Ag₃Ge₅P₆ from the Materials Project", "solid Ag₃GeP₇ (structure by analogy)", "solid AgSi₂P₃ from our own calculations"]}}, "ground_state": {"method": "r²SCAN", "program": "our DFT code", "energy_above_hull_meV_per_atom": 22, "magnetic_order": "none"}, "notes_on_the_results": {"notes": ["Charges from +3 to −3 were calculated, in a supercell of 54 atoms whose images lie 11.3 Å apart. There, at one mean-value k-point, away from Γ, VASP relaxed 17 defect structures with PBEsol, and then, with r²SCAN, the best at each charge that the defect held. A relaxation stops, often at its first step in the second functional, once it is predicted to gain under 4 meV more in the first or 8 meV in the second, and that gain is counted. One that runs out of steps may have up to 50 meV left. The size correction (after Kumagai and Oba) uses a static permittivity of 12.0 to 12.7 by axis, from our DFT code's perturbation theory with r²SCAN. That functional gives this crystal next to no gap, so the permittivity is a rough one, from a coarse k-mesh that avoids the points of high symmetry, and with the response to a field in HSE06. Of three sites it is on the one that is lowest at a charge of +3, by 1.01 and 1.13 eV in PBEsol. Its other charges were started only there, and on another site its levels may differ.", "Aligned by the mean electrostatic potential, HSE06's valence-band top lies 0.24 eV below r²SCAN's, and its conduction-band bottom 0.15 eV above r²SCAN's, whose bands overlap by 0.08 eV with the supercell's settings. Since its bands meet or nearly do, r²SCAN's edges needn't be the same states as HSE06's, so whatever rests on them is rough. Unless it is said below, a deep level stays put while those edges move, so its depth changes by that edge's shift.", "The level (0/−1) is shallow: no deeper state of its hole was found by a search that began in PBEsol, and a hydrogen-like model with a calculated band mass of 0.51 free-electron masses binds it by roughly 0.045 eV.", "At a charge of −1, one Ag atom nearby moves 1.1 Å towards the site, and then has 3 P at 2.56 to 3.06 Å, 1 Si at 2.64 Å, 1 Ge at 2.71 Å and 1 Ag at 3.02 Å.", "These energies put the crystal 22 meV per atom above its competing phases of other formulas, which is within the functional's error, so it is taken as level with them, which narrows the chemical potentials' range or fixes them.", "With so narrow a gap in r²SCAN the bands are far from parabolic, so the band mass is rough, and so is a shallow level's depth. Only the nearest neighbours are listed, so longer bonds may be left out.", "The remaining notes are on the crystal's structure and ground state.", "The ground state's bands, in r²SCAN, touch or overlap only slightly, and that functional can close a real gap."]}, "run_times": {"this_property": ["Our DFT code, r²SCAN single point (6 atoms, 72 k-points): 7 s on 4 vCPUs (Intel Xeon Platinum 8375C).", "Our DFT code, HSE06 single point with band energies, 2 runs (6 atoms, 135 k-points): 49 s (bands at 5 k-points) and 71 s (bands at 4 k-points) on 16 vCPUs (AMD EPYC).", "Our DFT code, r²SCAN single point with band energies (6 atoms, 144 k-points, bands at 4 k-points): 8 s on 4 vCPUs (Intel Xeon 6975P-C).", "Our DFT code, r²SCAN DFPT permittivity and Born charges with their ground state (6 atoms, 72 k-points): 14 s on one H100 GPU.", "Our DFT code, HSE06 DFPT permittivity and Born charges with their ground state (6 atoms, 72 k-points): 8.4 min on 16 vCPUs (Intel Xeon 6975P-C).", "Our DFT code, r²SCAN DFPT Γ-point phonons with their ground state (6 atoms, 72 k-points): 19 min on 4 vCPUs (Intel Xeon Platinum 8259CL).", "pydefect, finite-size charge corrections, 17 runs: 2 to 3 s each on 4 vCPUs, summing to 41 s.", "Its runs, timed or not, include those on the perfect crystal, and any on an element, but not those behind its hull of competing phases."]}}